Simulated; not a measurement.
{"formula": "YCu2F6", "space_group": "C2/m", "property": "electric field gradients and quadrupole couplings", "method": {"name": "r²SCAN+U (U = 3 eV on Cu)", "program": "dft", "known_error": "In our tests on 74 crystals, none a known magnet or with a U, 83 quadrupole couplings lay typically 10% from the measured ones, but small ones can be far off, and in four salts with nearly degenerate d orbitals Fe's Mössbauer splittings were mostly 1.6 to 3 times too large."}, "notes": ["The gradients are for atoms at rest. Vzz is the tensor's principal value of largest size. A coupling is the size of eQVzz/h, for the isotope's tabulated quadrupole moment Q (Stone, IAEA, INDC(NDS)-0833, 2021). A site's number counts its element's sites in the structure's order.", "The gradients are those of the magnetic state, whose order, uneven filling of the orbitals or slight distortion can give a site a gradient or an asymmetry that the structure's symmetry forbids. Where it makes a site's atoms differ, the largest is given. An NQR line leaves out the hyperfine field of that order, which would split it.", "The remaining notes are on the crystal's structure and ground state.", "r²SCAN+U can choose the wrong magnetic order, or give one to a crystal that really has none."], "caution": "Some of these results are doubtful; see the notes after them.", "structure": {"cell": {"a": 10.842, "b": 3.926, "c": 7.121, "beta": 126.38}, "sites": [["Y", "2a", 0, 0, 0], ["Cu", "4i", 0.1795, 0, 0.6287], ["F", "4i", -0.0066, 0, 0.3025], ["F", "4i", 0.2542, 0, 0.3378], ["F", "4i", 0.3711, 0, 0.9536]], "relaxed_in": "r²SCAN+U (U = 3 eV on Cu)", "starting_structure": "a calculated one from the Alexandria database"}, "values": {"sites": {"Y": {"Vzz_1e21_V_per_m2": -5.37, "asymmetry": 0.48}, "Cu": {"Vzz_1e21_V_per_m2": -8.72, "asymmetry": 0.73, "Vzz_axis": "towards a neighbouring F", "isotope": "63Cu", "quadrupole_coupling_size_MHz": 46.4, "highest_NQR_line_MHz": 25.2}, "F1": {"Vzz_1e21_V_per_m2": -5.76, "asymmetry": 0.7}, "F2": {"Vzz_1e21_V_per_m2": 6.48, "asymmetry": 0.64}, "F3": {"Vzz_1e21_V_per_m2": -4.02, "asymmetry": 0.81}}}, "ground_state": {"method": "r²SCAN+U", "program": "dft", "energy_above_hull_meV_per_atom": 127, "magnetic_order": "ferromagnetic", "kind_of_order_is_decided_in_this_method": false}, "notes_on_the_results": {"notes": ["By Löwdin's projections, Cu's d orbitals hold 9.54 electrons, and dxy + dx²−y² − (dxz + dyz)/2 − dz² is −0.38, with z along the axis of Vzz. These counts move charge from anions to cations, so they compare only between sites with like neighbours, and to about 0.03 electron. A positive imbalance makes Vzz more positive, but uneven p orbitals, which aren't counted, often outweigh it.", "At Y, F1, F2 and F3, a coarser mesh of k-points may change the gradient by up to a quarter, or by 0.04 × 10²¹ V/m² where it is small.", "Where the asymmetry is near 1, Vzz's sign and axis say little.", "The remaining notes are on the crystal's structure and ground state.", "The lowest calculated mixture of competing phases rests on the fitted energy of Cu, with which that metal's compounds are usually off by 0.1 eV for each of its atoms, and seldom by over 0.3. Alloys and other metal-rich compounds of Cu are left out in r²SCAN+U, and one of them might lower the mixture.", "The magnetic order is undecided, since the lowest states are too close to rank with confidence.", "The electrons with a U may settle in several states, and this is the lowest that a search found in this cell.", "The crystal comes out as a metal with its U, which suits insulators: a U favours moments, and an order of charges or orbitals that would open a gap can be missed."]}, "run_times": {"this_property": ["r²SCAN+U single point with electric field gradients, 2 runs (9 atoms, spin-polarised): 34 s (1,728 k-points) and 2.0 min (3,600 k-points) on 16 vCPUs (AMD EPYC).", "r²SCAN+U single point (9 atoms, 1,152 k-points, spin-polarised): 52 s on 16 vCPUs (AMD EPYC).", "Together these used 56 vCPU-minutes."]}}